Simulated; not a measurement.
{"formula": "Rb2KCuF6", "space_group": "I4/m", "property": "band gap", "method": {"name": "HSE06, without phonons or spin–orbit coupling", "program": "dft", "known_error": "In our tests on 44 magnetic insulators of 3d metals, HSE06 missed the measured gap, mostly an edge of absorption, by 0.7 eV on average, and was usually too wide."}, "notes": ["Whether the gap is direct is judged in the zone of the magnetic cell, which is twice as large as the crystal's primitive cell and folds its bands.", "Excitations within a partly filled d shell can absorb light far below this gap.", "The remaining notes are on the crystal's structure and ground state.", "r²SCAN can choose the wrong magnetic order, or give one to a crystal that really has none."], "structure": {"cell": {"a": 6.181, "c": 8.779}, "sites": [["Rb", "4d", 0, 0.5, 0.25], ["K", "2a", 0, 0, 0], ["Cu", "2b", 0, 0, 0.5], ["F", "4e", 0, 0, 0.2844], ["F", "8h", 0.2633, 0.3061, 0]], "relaxed_in": "r²SCAN", "starting_structure": "a calculated one from the Alexandria database"}, "values": {"band_gap_eV": 4.38, "gap_type": "direct", "least_direct_gap_eV": 4.38}, "ground_state": {"method": "r²SCAN", "program": "dft", "energy_above_hull_meV_per_atom": 0, "band_gap_eV": 2.34, "magnetic_order": "antiferromagnetic"}, "run_times": {"this_property": ["HSE06 single point with band energies (20 atoms, 24 k-points, bands at 7 k-points, spin-polarised): 57 s on 16 vCPUs (AMD EPYC)."]}}